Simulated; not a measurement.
{"formula": "Zr9Ta4Pt", "space_group": "P6_3/mmc", "property": "electric field gradients and quadrupole couplings", "method": {"name": "r²SCAN", "program": "dft", "known_error": "These runs use's own PAW data, which differ from the ground state's."}, "notes": ["The gradients are for atoms at rest. Vzz is the tensor's principal value of largest size. A coupling is the size of eQVzz/h, for the isotope's tabulated quadrupole moment Q (Stone, IAEA, INDC(NDS)-0833, 2021). A site's number counts its element's sites in the structure's order.", "Spin–orbit coupling is left out, which can move the gradients at and beside Ta and Pt. In our tests it moved some heavy elements' by next to nothing, and Bi's in Bi₂Se₃ by over half.", "We haven't compared a gradient at Pt with measurement, so the known error doesn't cover it."], "values": {"sites": {"Zr1": {"Vzz_1e21_V_per_m2": -5.03, "asymmetry": 0.37, "isotope": "91Zr", "quadrupole_coupling_size_MHz": 21.4, "highest_NQR_line_MHz": 6.26}, "Zr2": {"Vzz_1e21_V_per_m2": -4.09, "asymmetry": 0.0, "isotope": "91Zr", "quadrupole_coupling_size_MHz": 17.4, "highest_NQR_line_MHz": 5.22}, "Ta1": {"Vzz_1e21_V_per_m2": 23.2, "asymmetry": 0.0, "isotope": "181Ta", "quadrupole_coupling_size_MHz": 1776, "highest_NQR_line_MHz": 381}, "Ta2": {"Vzz_1e21_V_per_m2": 7.47, "asymmetry": 0.57, "isotope": "181Ta", "quadrupole_coupling_size_MHz": 573, "highest_NQR_line_MHz": 119}, "Pt": {"Vzz_1e21_V_per_m2": 35.1, "asymmetry": 0.0, "Vzz_axis": "along c"}}}, "structure": {"cell": {"a": 8.988, "c": 8.706}, "sites": [["Zr", "6h", 0.5441, 0.0882, 0.25], ["Zr", "12k", 0.1976, 0.3952, 0.0564], ["Ta", "2a", 0, 0, 0], ["Ta", "6h", 0.8867, 0.7734, 0.25], ["Pt", "2c", "1/3", "2/3", 0.25]], "relaxed_in": "r²SCAN", "starting_structure": "a guess, made by putting other elements into another crystal's structure, and relaxing or resizing it with learned potentials"}, "ground_state": {"method": "r²SCAN", "program": "dft", "energy_above_hull_meV_per_atom": 26, "magnetic_order": "none"}, "notes_on_the_results": {"notes": ["By Löwdin's projections in the DFT code, Pt's d orbitals hold 8.87 electrons, and dxy + dx²−y² − (dxz + dyz)/2 − dz² is −0.01, with z along the axis of Vzz. These counts move charge from anions to cations, so they compare only between sites with like neighbours, and to about 0.03 electron. A positive imbalance makes Vzz more positive, but uneven p orbitals, which aren't counted, often outweigh it.", "The gradient at Pt is what is left of large parts that cancel.", "At Zr1, Zr2, Ta1 and Ta2, a coarser mesh of k-points may change the gradient by up to a quarter, or by 0.04 × 10²¹ V/m² where it is small."]}, "run_times": {"this_property": ["r²SCAN single point with electric field gradients (28 atoms, 6×6×6 k-mesh): 71 s on 4 vCPUs (Intel Xeon).", "r²SCAN single point with electric field gradients on a coarser k-mesh as a check (28 atoms, 5×5×5 k-mesh): 2.8 min on 4 vCPUs (Intel Xeon).", "r²SCAN single point (28 atoms, 6×6×6 k-mesh): 54 s on 16 vCPUs (Intel Xeon).", "Together these used 30 vCPU-minutes."]}}